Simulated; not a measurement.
{"formula": "Sr2PdAuAl4", "space_group": "Amm2", "property": "orbital make-up of the electronic states", "method": {"name": "r²SCAN, with Löwdin's projections of the states", "program": "our DFT code", "known_error": "In our tests on 61 crystals, our DFT code and VASP agreed within 0.05 eV on a centre and 1 point on a share nine times in ten, but another choice of orbitals often changes a share by 10 to 60% of itself, and typically moves a centre by 0.1 eV, or by 0.3 for an early metal's d and 0.7 for a metal's p."}, "notes": ["Our DFT code projects the states on free atoms' orbitals, made orthogonal by Löwdin's method, and our own script averages over energy, so counts and shares are approximate.", "A shell's centre is the mean energy of the middle 80% of its filled states, over all its element's atoms, and its marks are the means around their 10% and 90% points. Its count includes its share of the bonds, so a formally empty shell has one too.", "Energies are from the Fermi level, and states are counted down to −12 eV, or −17 for Al 3p. A shell may have gaps between its marks, so its centre is a mean and needn't be a level. Weight in a distant band can pull a mark far out, and the centre too.", "Densities of states are of both spins, and are converged to about 5%, except beside narrow peaks and in dips. Those at the Fermi level are averaged over about 0.1 eV, so beside a steep edge they take in its tail.", "The rest of the states lies in shells that aren't named, such as most elements' outer s, or in no orbital, as between the atoms. Most metals' empty p shells aren't projected on, so their neighbours' counts and shares take in part of that weight.", "The empty d shell of Sr is projected on for the shares, and not for the counts.", "The d shell of Sr is wide enough to take in part of the neighbours' states, so its weight at the Fermi level can be too high.", "These states are calculated without spin–orbit coupling, which would split Au 5d."], "structure": {"cell": {"a": 7.393, "b": 4.26, "c": 11.589}, "sites": [["Sr", "2a", 0, 0, 0], ["Sr", "2b", 0.5, 0, 0.098], ["Pd", "2a", 0, 0, 0.2698], ["Au", "2b", 0.5, 0, 0.8243], ["Al", "4c", 0.1846, 0, 0.7245], ["Al", "4c", 0.3062, 0, 0.371]], "relaxed_in": "r²SCAN", "starting_structure": "a calculated one from the Open Quantum Materials Database"}, "values": {"filled_shells": {"Pd 4d": {"electrons_per_atom": 9.4, "centre_eV": -3.93, "lower_mark_eV": -5.1, "upper_mark_eV": -2.6}, "Au 5d": {"electrons_per_atom": 9.6, "centre_eV": -5.83, "lower_mark_eV": -6.8, "upper_mark_eV": -4.6}, "Al 3p": {"electrons_per_atom": 2.5, "centre_eV": -2.69, "lower_mark_eV": -6.7, "upper_mark_eV": -0.5}}, "states_at_the_fermi_level_per_eV_per_atom": 0.42, "mean_states_per_eV_per_atom_in_ranges_from_the_fermi_level": {"−1.5 to 0 eV": 0.47, "−0.3 to 0 eV": 0.43, "0 to 0.3 eV": 0.4, "0 to 1.5 eV": 0.32}, "shares_at_the_fermi_level_percent": {"Al 3p": 49, "Sr 4d": 30, "Pd 4d": 4, "Au 5d": 2, "the rest": 15}, "states_at_the_fermi_level_per_eV_per_atom_of_its_element": {"Sr 4d": 0.5, "Pd 4d": 0.14, "Au 5d": 0.073, "Al 3p": 0.41}}, "ground_state": {"method": "r²SCAN", "program": "our DFT code", "energy_above_hull_meV_per_atom": 8, "magnetic_order": "none"}, "notes_on_the_results": {"notes": ["Within 1.5 eV of the Fermi level the density of states, per eV and atom and averaged over about 0.1 eV, is highest (0.62) at −1.15 eV. It stays above half of that from −2.58 to +0.47 eV, which reaches beyond those 1.5 eV. Within 1.5 eV of the Fermi level it is lowest (0.24) at +0.95 eV."]}, "run_times": {"this_property": ["Our DFT code, r²SCAN single point with density of states, 2 runs (8 atoms, 405 k-points, 2,601-point k-mesh for the density of states): 35 to 39 s each on 16 vCPUs (AMD EPYC).", "Of these, the runs added for the analysis of the shells (methods run: r²SCAN) used 10 vCPU-minutes.", "Of these, the runs added for the analysis of the Fermi level (methods run: r²SCAN) used 9.3 vCPU-minutes.", "A calculation may also rest on runs that weren't added for it."]}}